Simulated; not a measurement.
{"material": "amorphous SiTiO₄ on monolayer WS₂", "family": "amorphous insulators on monolayer channels", "design": {"channel": "WS2", "host": "Si", "guest": "Ti", "share": 0.5, "nitrogen": 0}, "what": "one periodic stack of amorphous SiTiO₄ and monolayer WS₂, with two interfaces", "formula": "Ti20W12H8O84S24Si20", "method": "A stack is periodic, with one perfect trigonal prismatic sheet of 12 formula units between the two faces of a film of the insulator. The film was melted and quenched alone by the learned potential PET-MAD, with every mass set to 25 u, and four hydrogens on each face, which extra anions balance (two H₂O in an oxide). Restraints kept it within 21 Å, the anions apart, and each hydrogen on an anion near its face. That potential, with D3's dispersion, laid the sheet on the film and set the stack's height. Then r²SCAN+rVV10 relaxed its atoms for up to about eight steps at Γ, and r²SCAN at one other k-point lined up the sheet and the film's middle by the potentials at their atoms. The insulator's edges are medians over 6 cells of the glass alone, which PET-MAD quenched and r²SCAN relaxed. They are from PBE0 with 1/ε∞ of exact exchange, in one snapshot of PET-MAD's zero-point and 300 K vibrations. The sheet is cut from the 2H crystal, as r²SCAN+rVV10 relaxes that. Its edges are the free sheet's in HSE06, each moved as spin–orbit coupling moves r²SCAN's. The code is our DFT code, but for the crystal, the spin–orbit shifts and the glass's ε∞, which are VASP's.", "check_against_measurements": {"summary": "This method failed its check, against 20 barriers for holes by photoemission on MoS₂ and WS₂ of one or more layers. A change of insulator was 1.31 eV off (root mean square), where 0.5 was allowed and predicting no change gives 1.28. The values were 1.0 eV off, and the worst, one each of TiO₂ and ZnO, 2.5 eV. Three changes of channel on silica were 0.95 eV off, against 0.57. Six conduction edges by internal photoemission were from 0.4 eV too low to 1.4 eV too high. These figures are from before hydrogen was tethered to the anions in the melt. The channel's gap, which the barrier for electrons subtracts, is unchecked, as are the density, the permittivity and the bonds.", "properties": {}}, "caveats": ["The barriers rest on the dipoles of the film's faces, which the potential and the assumed amount of hydrogen set, and the standard errors leave that out. The potential feels no long-range field, and nothing keeps a film unpolarised. So a stack's barriers are for the film's middle, between faces whose own can differ by 2 eV. An insulator that is grown on a sheet may meet it quite differently, and its screening of the sheet's gap isn't included.", "A stack has a gap if r²SCAN gives it over 0.3 eV at its one k-point. The others are averaged in, and the mean is unsound if they are the majority.", "By our own rule, a cell is partly crystallised if its cations' strongest Bragg peak is over half a perfect crystal's. Glassy ones have 0.15 to 0.4 of it, and some lie between.", "The hybrid's gaps of these glasses can miss those of real films by about 2 eV either way. Silica's is 9.9 eV against a measured 8.9 (Afanas'ev and Stesmans, 2000).", "The quick quench leaves defects in some films, such as molecules of water, or silicon with under four anions."], "against_photoemission": "This very pair wasn't compared. In the check's SiO₂ on monolayer WS₂, the barrier for holes is 0.97 eV above one group's measured value. In the check's SiO₂ on multilayer WS₂, the insulator's conduction edge over the channel's valence edge is 0.59 eV above one group's measured value, and the barrier for holes is 0.85 eV above one group's measured value. This design may miss by another amount.", "this_stack": {"electron_barrier_ev": -0.232, "hole_barrier_ev": 4.723, "r2scan_gap_at_one_k_point_ev": 0.571}, "mean_of_all_stacks": {"electron_barrier_ev": 0.692, "hole_barrier_ev": 3.798, "percent_with_a_gap": 100.0}, "partly_crystallised": false, "strongest_bragg_peak_of_the_cations": 0.251, "closest_pair_across_without_hydrogen": {"atoms": "S–O", "angstrom": 2.81}, "hydrogens_on_no_anion": 0, "oxygens_with_two_or_more_hydrogens": 2, "silicons_with_under_four_anions": 0, "quench_ps": 14.4, "structure_from_learned_potential": {"lattice_angstrom": [[10.97, 0.0, 0.0], [-5.485, 9.5, 0.0], [0.0, 0.0, 26.75]], "sites_fractional": [["W", 0.18, 0.6664, 0.0666], ["S", 0.8466, 0.3323, 0.008], ["S", 0.8468, 0.3331, 0.125], ["W", 0.3467, 0.9992, 0.0668], ["S", 0.0132, 0.6653, 0.0082], ["S", 0.0133, 0.6657, 0.1247], ["W", 0.1801, 0.1659, 0.0667], ["S", 0.8481, 0.8339, 0.0078], ["S", 0.8465, 0.832, 0.1248], ["W", 0.3476, 0.4993, 0.0661], ["S", 0.0139, 0.1659, 0.0084], ["S", 0.0136, 0.1669, 0.1251], ["W", 0.5139, 0.8323, 0.066], ["S", 0.1796, 0.4994, 0.0085], ["S", 0.1795, 0.4988, 0.1242], ["W", 0.513, 0.3316, 0.067], ["S", 0.1806, 0.0, 0.0082], ["S", 0.1799, 0.9996, 0.1251], ["W", 0.6807, 0.6664, 0.0656], ["S", 0.3473, 0.3319, 0.0087], ["S", 0.3465, 0.3337, 0.1252], ["W", 0.8471, 0.9994, 0.0667], ["S", 0.5126, 0.6652, 0.0072], ["S", 0.5157, 0.6666, 0.1234], ["W", 0.6797, 0.1658, 0.0668], ["S", 0.3463, 0.8322, 0.0081], ["S", 0.3476, 0.8318, 0.1248], ["W", 0.8465, 0.4988, 0.0665], ["S", 0.513, 0.1657, 0.0085], ["S", 0.5133, 0.1655, 0.1255], ["W", 0.0137, 0.8326, 0.0665], ["S", 0.6793, 0.4975, 0.0083], ["S", 0.68, 0.5003, 0.1245], ["W", 0.0123, 0.3316, 0.0663], ["S", 0.6808, 0.9996, 0.0081], ["S", 0.6795, 0.9985, 0.1249], ["Ti", 0.2703, 0.8752, 0.5406], ["O", 0.4819, 0.0918, 0.4424], ["O", 0.3824, 0.6131, 0.2169], ["O", 0.2686, 0.0173, 0.3776], ["O", 0.6838, 0.556, 0.4122], ["O", 0.4514, 0.9326, 0.5272], ["O", 0.529, 0.9478, 0.3618], ["Si", 0.3166, 0.9787, 0.4301], ["Si", 0.902, 0.4611, 0.6462], ["O", 0.7597, 0.3479, 0.4278], ["Ti", 0.1377, 0.1991, 0.5042], ["Si", 0.4161, 0.5782, 0.7081], ["Si", 0.5764, 0.2225, 0.2873], ["O", 0.7216, 0.0397, 0.5745], ["O", 0.2973, 0.8217, 0.4175], ["O", 0.724, 0.5707, 0.5874], ["O", 0.6987, 0.9244, 0.6688], ["O", 0.5999, 0.7482, 0.4423], ["O", 0.8033, 0.6264, 0.3224], ["Si", 0.2652, 0.4526, 0.4077], ["Ti", 0.3828, 0.2701, 0.6838], ["O", 0.105, 0.9116, 0.7579], ["O", 0.262, 0.8004, 0.3161], ["O", 0.8175, 0.8642, 0.5024], ["Ti", 0.2643, 0.348, 0.8739], ["O", 0.043, 0.7598, 0.6736], ["O", 0.192, 0.3428, 0.9287], ["O", 0.4514, 0.4948, 0.8636], ["Ti", 0.6622, 0.5273, 0.6509], ["O", 0.7817, 0.4788, 0.676], ["O", 0.5722, 0.3514, 0.2606], ["O", 0.3878, 0.074, 0.7951], ["Ti", 0.6412, 0.1263, 0.3889], ["O", 0.289, 0.4845, 0.7448], ["O", 0.8214, 0.3038, 0.6244], ["O", 0.0508, 0.0483, 0.5461], ["O", 0.158, 0.317, 0.3745], ["O", 0.5913, 0.6226, 0.2657], ["Ti", 0.406, 0.21, 0.5711], ["Ti", 0.1282, 0.2678, 0.2959], ["O", 0.2334, 0.2501, 0.6513], ["O", 0.959, 0.5611, 0.5959], ["O", 0.3101, 0.5634, 0.5631], ["Ti", 0.1317, 0.65, 0.4383], ["O", 0.2792, 0.7619, 0.6071], ["O", 0.8825, 0.9414, 0.4028], ["Ti", 0.8144, 0.5248, 0.3781], ["Si", 0.0674, 0.1658, 0.6691], ["Si", 0.5915, 0.4978, 0.8427], ["O", 0.1845, 0.6773, 0.5075], ["O", 0.9679, 0.1785, 0.6293], ["O", 0.5873, 0.2285, 0.3487], ["O", 0.5432, 0.3466, 0.8139], ["Si", 0.5919, 0.6313, 0.4033], ["O", 0.5414, 0.2171, 0.5327], ["O", 0.794, 0.2586, 0.5179], ["O", 0.8196, 0.8701, 0.5968], ["Ti", 0.1701, 0.4894, 0.5169], ["O", 0.3115, 0.2751, 0.538], ["O", 0.676, 0.6119, 0.7987], ["O", 0.9837, 0.6464, 0.4102], ["O", 0.2816, 0.8021, 0.721], ["O", 0.9695, 0.1527, 0.4618], ["O", 0.5406, 0.7214, 0.7316], ["O", 0.487, 0.4825, 0.6908], ["O", 0.2935, 0.1957, 0.8594], ["O", 0.8364, 0.5572, 0.2272], ["O", 0.7028, 0.5244, 0.8872], ["Si", 0.6984, 0.8145, 0.7098], ["O", 0.3081, 0.4035, 0.2799], ["O", 0.2937, 0.0195, 0.5806], ["O", 0.1846, 0.1408, 0.447], ["O", 0.0162, 0.4572, 0.4669], ["O", 0.8751, 0.437, 0.3338], ["O", 0.0008, 0.3218, 0.287], ["O", 0.6906, 0.0305, 0.7751], ["O", 0.5413, 0.7773, 0.5946], ["O", 0.8409, 0.8618, 0.2798], ["Ti", 0.376, 0.7722, 0.3564], ["O", 0.507, 0.3223, 0.6305], ["O", 0.0518, 0.0874, 0.3332], ["Ti", 0.5902, 0.0973, 0.5015], ["Si", 0.3755, 0.684, 0.6045], ["Ti", 0.268, 0.9656, 0.3116], ["O", 0.2366, 0.4169, 0.4683], ["Si", 0.8695, 0.605, 0.5587], ["Si", 0.8519, 0.2907, 0.3113], ["Ti", 0.0431, 0.1197, 0.4064], ["O", 0.9697, 0.7746, 0.5509], ["O", 0.0563, 0.3209, 0.5457], ["Si", 0.1951, 0.3228, 0.7639], ["Si", 0.847, 0.3916, 0.4791], ["O", 0.3545, 0.0956, 0.6944], ["Ti", 0.2854, 0.9625, 0.7432], ["O", 0.3472, 0.6163, 0.6607], ["O", 0.1432, 0.3212, 0.8189], ["O", 0.8085, 0.1765, 0.3572], ["O", 0.2276, 0.9377, 0.4821], ["O", 0.8368, 0.5184, 0.5077], ["Si", 0.3848, 0.2152, 0.8106], ["Ti", 0.1677, 0.7032, 0.6695], ["O", 0.7221, 0.224, 0.2707], ["Si", 0.9185, 0.8919, 0.5489], ["Si", 0.423, 0.5705, 0.2701], ["Si", 0.0038, 0.9881, 0.2823], ["Si", 0.7238, 0.71, 0.3045], ["O", 0.0588, 0.1256, 0.246], ["Si", 0.6964, 0.9056, 0.6085], ["O", 0.2348, 0.5838, 0.3982], ["O", 0.0702, 0.2306, 0.7242], ["Ti", 0.7609, 0.9234, 0.4497], ["O", 0.8302, 0.88, 0.7477], ["O", 0.4021, 0.6594, 0.3144], ["O", 0.6488, 0.7282, 0.3532], ["O", 0.044, 0.5117, 0.6782], ["O", 0.3102, 0.2594, 0.7606], ["Ti", 0.9665, 0.8544, 0.7117], ["Ti", 0.8772, 0.2192, 0.5801], ["O", 0.1074, 0.9232, 0.2782], ["O", 0.7443, 0.7078, 0.6803], ["O", 0.4278, 0.5066, 0.3968], ["O", 0.0283, 0.0034, 0.6729], ["O", 0.6824, 0.0459, 0.4517], ["O", 0.424, 0.083, 0.276], ["H", 0.2839, 0.5681, 0.2089], ["H", 0.6603, 0.4269, 0.2468], ["H", 0.8648, 0.5891, 0.2614], ["H", 0.84, 0.6362, 0.2101], ["H", 0.6747, 0.0958, 0.7941], ["H", 0.7888, 0.0611, 0.7796], ["H", 0.6677, 0.5017, 0.9209], ["H", 0.7212, 0.7103, 0.807]]}, "structure_after_r2scan": {"lattice_angstrom": [[10.97, 0.0, 0.0], [-5.485, 9.5, 0.0], [0.0, 0.0, 26.75]], "sites_fractional": [["W", 0.1927, 0.6675, 0.0696], ["S", 0.8586, 0.3329, 0.0104], ["S", 0.8589, 0.3336, 0.1281], ["W", 0.3589, 0.0002, 0.0696], ["S", 0.0262, 0.6673, 0.0107], ["S", 0.0254, 0.6675, 0.1278], ["W", 0.1919, 0.1672, 0.0694], ["S", 0.86, 0.8348, 0.0104], ["S", 0.8585, 0.8325, 0.128], ["W", 0.3596, 0.5003, 0.0689], ["S", 0.0241, 0.1653, 0.011], ["S", 0.0253, 0.1672, 0.1281], ["W", 0.5257, 0.8334, 0.0692], ["S", 0.1921, 0.5012, 0.0109], ["S", 0.1917, 0.4991, 0.1274], ["W", 0.5248, 0.3327, 0.0696], ["S", 0.1927, 0.0008, 0.0107], ["S", 0.192, 0.0005, 0.1282], ["W", 0.6928, 0.6673, 0.0684], ["S", 0.3593, 0.333, 0.0107], ["S", 0.3587, 0.334, 0.1282], ["W", 0.8588, 1.0, 0.0697], ["S", 0.5255, 0.667, 0.0099], ["S", 0.5281, 0.6672, 0.1269], ["W", 0.6923, 0.167, 0.0695], ["S", 0.3587, 0.8337, 0.0108], ["S", 0.3597, 0.8338, 0.1282], ["W", 0.8592, 0.4998, 0.0691], ["S", 0.5253, 0.1665, 0.0109], ["S", 0.5257, 0.1668, 0.1284], ["W", 0.0258, 0.8341, 0.0692], ["S", 0.6916, 0.4987, 0.0106], ["S", 0.6921, 0.5007, 0.1273], ["W", 0.0248, 0.3327, 0.069], ["S", 0.6926, 0.0005, 0.0108], ["S", 0.6916, 0.9997, 0.1282], ["Ti", 0.266, 0.8778, 0.5397], ["O", 0.4956, 0.0912, 0.4454], ["O", 0.3827, 0.6272, 0.2218], ["O", 0.2893, 0.0263, 0.3777], ["O", 0.6708, 0.5296, 0.4107], ["O", 0.4442, 0.9228, 0.5287], ["O", 0.5518, 0.9396, 0.3716], ["Si", 0.3307, 0.9853, 0.4308], ["Si", 0.8943, 0.4716, 0.6452], ["O", 0.7627, 0.3396, 0.427], ["Ti", 0.1374, 0.1919, 0.4927], ["Si", 0.4084, 0.5802, 0.7058], ["Si", 0.5815, 0.2136, 0.2895], ["O", 0.7087, 0.0499, 0.5726], ["O", 0.3034, 0.8249, 0.4199], ["O", 0.7117, 0.5697, 0.5823], ["O", 0.7026, 0.94, 0.6673], ["O", 0.562, 0.7039, 0.4423], ["O", 0.8085, 0.6269, 0.3229], ["Si", 0.2584, 0.4466, 0.4062], ["Ti", 0.373, 0.2722, 0.6809], ["O", 0.1027, 0.9227, 0.7578], ["O", 0.2796, 0.8067, 0.3199], ["O", 0.7989, 0.8587, 0.4967], ["Ti", 0.2484, 0.3403, 0.8737], ["O", 0.0393, 0.7691, 0.6715], ["O", 0.1736, 0.3281, 0.9279], ["O", 0.4354, 0.489, 0.8647], ["Ti", 0.6504, 0.5322, 0.6466], ["O", 0.7733, 0.49, 0.674], ["O", 0.5885, 0.3548, 0.2698], ["O", 0.3878, 0.0821, 0.7905], ["Ti", 0.6529, 0.1283, 0.3944], ["O", 0.2825, 0.4889, 0.7435], ["O", 0.8166, 0.3119, 0.6252], ["O", 0.0398, 0.049, 0.5381], ["O", 0.1409, 0.323, 0.3715], ["O", 0.5921, 0.6212, 0.2674], ["Ti", 0.4008, 0.207, 0.5685], ["Ti", 0.1316, 0.2655, 0.2941], ["O", 0.2251, 0.2557, 0.6481], ["O", 0.9496, 0.5697, 0.5946], ["O", 0.322, 0.5787, 0.5576], ["Ti", 0.1318, 0.6546, 0.4368], ["O", 0.2708, 0.7613, 0.6057], ["O", 0.8498, 0.9521, 0.4001], ["Ti", 0.8159, 0.523, 0.3758], ["Si", 0.0605, 0.1694, 0.6675], ["Si", 0.5776, 0.5007, 0.8425], ["O", 0.1774, 0.682, 0.5064], ["O", 0.9573, 0.1749, 0.6272], ["O", 0.5873, 0.2072, 0.3513], ["O", 0.5338, 0.3521, 0.8123], ["Si", 0.5745, 0.5999, 0.4014], ["O", 0.5445, 0.2114, 0.5352], ["O", 0.7985, 0.2646, 0.5179], ["O", 0.813, 0.8826, 0.5914], ["Ti", 0.1734, 0.4972, 0.515], ["O", 0.3116, 0.2656, 0.5301], ["O", 0.6518, 0.6164, 0.798], ["O", 0.9836, 0.6495, 0.4084], ["O", 0.279, 0.8074, 0.719], ["O", 0.98, 0.1888, 0.4631], ["O", 0.5308, 0.7289, 0.7268], ["O", 0.4787, 0.4838, 0.6892], ["O", 0.2801, 0.1898, 0.8555], ["O", 0.8489, 0.5317, 0.2331], ["O", 0.6967, 0.5339, 0.8844], ["Si", 0.6904, 0.8199, 0.7063], ["O", 0.3115, 0.4036, 0.2796], ["O", 0.2847, 0.0186, 0.5809], ["O", 0.1477, 0.1213, 0.4346], ["O", 0.0196, 0.4622, 0.4643], ["O", 0.8738, 0.4291, 0.3338], ["O", 0.0018, 0.3167, 0.2844], ["O", 0.6958, 0.0261, 0.7712], ["O", 0.5372, 0.788, 0.5964], ["O", 0.8404, 0.8618, 0.2837], ["Ti", 0.3888, 0.7725, 0.3607], ["O", 0.4963, 0.3248, 0.6275], ["O", 0.0523, 0.0882, 0.3344], ["Ti", 0.5967, 0.0899, 0.5097], ["Si", 0.3713, 0.688, 0.6028], ["Ti", 0.2743, 0.9654, 0.3127], ["O", 0.2345, 0.4109, 0.467], ["Si", 0.8599, 0.6076, 0.5552], ["Si", 0.8579, 0.284, 0.3125], ["Ti", 0.0014, 0.1316, 0.402], ["O", 0.9554, 0.7766, 0.5456], ["O", 0.055, 0.3579, 0.5533], ["Si", 0.188, 0.3266, 0.7624], ["Si", 0.8505, 0.3934, 0.4779], ["O", 0.3401, 0.0951, 0.6903], ["Ti", 0.2806, 0.9674, 0.7407], ["O", 0.3368, 0.6104, 0.6572], ["O", 0.1329, 0.3208, 0.8169], ["O", 0.8286, 0.1798, 0.3617], ["O", 0.2372, 0.9536, 0.4815], ["O", 0.8356, 0.5195, 0.5046], ["Si", 0.3772, 0.219, 0.8081], ["Ti", 0.1623, 0.7101, 0.668], ["O", 0.7233, 0.2074, 0.2744], ["Si", 0.9055, 0.8948, 0.5427], ["Si", 0.4239, 0.5721, 0.2712], ["Si", 0.0055, 0.9835, 0.285], ["Si", 0.7243, 0.7069, 0.3056], ["O", 0.0653, 0.1185, 0.2472], ["Si", 0.6927, 0.9183, 0.607], ["O", 0.2447, 0.5894, 0.4011], ["O", 0.0636, 0.2362, 0.7219], ["Ti", 0.7134, 0.8871, 0.4451], ["O", 0.8206, 0.8722, 0.7447], ["O", 0.4081, 0.6567, 0.3187], ["O", 0.6485, 0.7145, 0.3565], ["O", 0.0363, 0.5207, 0.6773], ["O", 0.3025, 0.2625, 0.7575], ["Ti", 0.9659, 0.8612, 0.7118], ["Ti", 0.8769, 0.2332, 0.5804], ["O", 0.1047, 0.9132, 0.2838], ["O", 0.7248, 0.7117, 0.6726], ["O", 0.4127, 0.4754, 0.3913], ["O", 0.0231, 0.0078, 0.672], ["O", 0.6856, 0.0374, 0.4591], ["O", 0.4281, 0.0806, 0.2756], ["H", 0.2933, 0.569, 0.2056], ["H", 0.6765, 0.4252, 0.2537], ["H", 0.897, 0.5878, 0.2622], ["H", 0.8742, 0.5966, 0.2055], ["H", 0.6551, 0.0632, 0.7942], ["H", 0.7916, 0.0635, 0.7823], ["H", 0.6708, 0.5092, 0.9188], ["H", 0.7009, 0.7142, 0.8072]]}, "definitions": "The barrier for holes is the channel's valence edge less the insulator's, and that for electrons is the insulator's conduction edge less the channel's. By our own rule, the glass's valence edge passes over one filled level for every 20 anions, which in oxides usually puts it 0.2 to 0.7 eV under the highest, and with nitrogen can put it further. Its conduction edge passes over up to as many empty levels that are spread over fewer than ten atoms.", "run_times": ["r²SCAN and HSE06 on the channel in our DFT code, 2 runs (3 to 12 atoms): 22 to 28 s each on 16 vCPUs (AMD EPYC, Intel Xeon).", "melt, quench and vibrations of the glass with PET-MAD, 6 runs (108 atoms): 1,523 to 1,794 s each on 4 vCPUs (AMD EPYC).", "r²SCAN relaxation of the glass in our DFT code, 6 runs (108 atoms): 120 to 545 s each on 16 vCPUs (AMD EPYC, Intel Xeon).", "levels of the glass in our DFT code, once with HSE06 and twice with dielectric-dependent PBE0, 6 runs (108 atoms): 301 to 599 s each on 16 vCPUs (AMD EPYC, Intel Xeon).", "melt and quench of the film with PET-MAD, 16 runs (132 atoms): 2,053 to 3,005 s each on 4 vCPUs (AMD EPYC).", "relaxation of the sheet on the film with PET-MAD and D3, 16 runs (168 atoms): 246 to 609 s each on 4 vCPUs (AMD EPYC, Intel Xeon).", "r²SCAN+rVV10 relaxation of the stack in our DFT code, 16 runs (168 atoms): 70 to 184 s each on 16 vCPUs (AMD EPYC, Intel Xeon)."]}